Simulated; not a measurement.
{"formula": "InAl2As3", "space_group": "Cc", "property": "surface energy and band edges", "of": {"face": "(1 1 -1)", "terminations": ["2 As, with InAl at 0.37 Å beneath it as cut", "InAl, with As at 0.46 Å beneath it as cut"]}, "method": {"name": "r²SCAN+rVV10 on a slab", "program": "dft"}, "notes": ["The cut breaks 5.4 Al–As (2.44 to 2.46 Å) and 5.4 In–As (2.61 to 2.63 Å) bonds per nm², for the two new faces together.", "The slab's two sides differ, so its energy and stress are their means, and any pair of numbers is in the order of the terminations.", "The slab is bare and stoichiometric. A learned potential (PET-OMat) chose its cut.", "The remaining notes are on the crystal's structure and ground state.", "The gap in r²SCAN+rVV10 is typically 20 to 30% too narrow, by our tests."], "caution": "Some of these results are doubtful; see the notes after them.", "values": {"mean_surface_energy_J_per_m2": null, "ionisation_energy_eV": null, "electron_affinity_eV": null}, "structure": {"cell": {"a": 7.094, "b": 12.304, "c": 7.09, "beta": 109.35}, "sites": [["In", "4a", 0, 0.0862, 0], ["Al", "4a", 0.0007, 0.2534, 0.5007], ["Al", "4a", 0.0006, 0.4172, 1], ["As", "4a", 0.1075, 0.4178, 0.3675], ["As", "4a", 0.1329, 0.2605, 0.8693], ["As", "4a", 0.1367, 0.0926, 0.3901]], "relaxed_in": "r²SCAN+rVV10", "starting_structure": "a calculated one from the Alexandria database", "slab": {"atoms": 36, "thickness_A": 15.7, "surface_cell": {"a": 7.1, "b": 8.2, "gamma": 106.8}}}, "ground_state": {"method": "r²SCAN+rVV10", "program": "dft", "energy_above_hull_meV_per_atom": 3, "magnetic_order": "none"}, "notes_on_the_results": {"notes": ["As cut, the slab has an electric field inside, from a polar cut or from charge that passes between its sides, and it wasn't relaxed. Another termination of this face needn't have one. Such a field tilts a slab's levels, and makes its energy depend on its thickness. So its figures are unreliable, and none is given as a value."], "on_the_method": {"known_error": "None applies, since it gives no value."}}, "run_times": {"this_property": ["The learned potential PET-OMat, first guess at the structure, which DFT may not use (12 atoms): 8 s on 4 vCPUs (Intel Xeon).", "The learned potential PET-OMat, screening and relaxations of candidate slabs, 5 runs (at most 128 atoms): from 70 s (1 face) to 5.9 min (14 faces) on 16 vCPUs (AMD EPYC), summing to 12 min.", "r²SCAN+rVV10 relaxation in a fixed cell (24 atoms, 9 k-points, cell with vacuum, 4 steps): 99 s on 4 vCPUs (Intel Xeon Platinum 8259CL).", "r²SCAN+rVV10 relaxation in a fixed cell, 3 runs (cell with vacuum, 5 steps): from 37 s (36 atoms, 9 k-points) to 1.8 min (96 atoms, 4 k-points) on 16 vCPUs (AMD EPYC), summing to 3.2 min.", "r²SCAN+rVV10 single point, 7 runs: from 13 s (12 atoms, 36 k-points) to 23 s (12 atoms, 45 k-points) on 4 vCPUs, summing to 2.3 min.", "r²SCAN+rVV10 single point, 19 runs: from 19 s (36 atoms, 9 k-points, cell with vacuum) to 2.6 min (36 atoms, 64 k-points, cell with vacuum) on 16 vCPUs (AMD EPYC), summing to 18 min.", "r²SCAN+rVV10 single point with band energies, 2 runs (cell with vacuum): 42 s (36 atoms, 9 k-points, bands at 20 k-points) and 3.5 min (96 atoms, 4 k-points, bands at 12 k-points) on 16 vCPUs (AMD EPYC).", "r²SCAN+rVV10 single point with band energies, 2 runs (12 atoms, bands at 1 k-point): 14 s (3×3×3 k-mesh) and 16 s (36 k-points) on 4 vCPUs (AMD EPYC).", "HSE06 single point with band energies (12 atoms, 36 k-points, bands at 2 k-points): 38 s on 16 vCPUs (AMD EPYC).", "HSE06 single point, 2 runs (cell with vacuum): 3.4 min (24 atoms, 4 k-points) and 19 min (60 atoms, 2 k-points) on 16 vCPUs (AMD EPYC).", "Together these used 16 vCPU-hours.", "These runs were for 8 cuts of its faces together."]}}